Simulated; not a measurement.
{"formula": "PbCl2", "space_group": "Pnma", "property": "an insulator's quasiparticle gap, with spin–orbit coupling", "method": {"name": "G₀W₀ with spin–orbit coupling, starting from the crystal as relaxed in r²SCAN+rVV10", "program": "dft", "run_in": "G₀W₀ with spin–orbit coupling", "as_run": ["G₀W₀ from r²SCAN, by the DFT code, on the structure that r²SCAN+rVV10 relaxed in the DFT code, with the screening's full dependence on frequency and without phonons. Each band edge is then moved as spin–orbit coupling moves it in r²SCAN."], "by_quantity": ["band gap, least direct gap: G₀W₀ from r²SCAN, plus r²SCAN's shift by spin–orbit coupling"], "in_general": "One step of many-body perturbation theory corrects the band edges, usually r²SCAN's. With elements beyond Ni, each then moves as spin–orbit coupling moves it in r²SCAN. Excitons and phonons are left out. On 23 heavy-atom crystals it missed measured gaps by 0.2 eV on average and 0.9 at worst, mostly too wide. Beyond those, CsF's was 0.8 too narrow. Copper's filled d levels make gaps about 1 eV too narrow, probably partly because our basis is incomplete. The DFT code calculates the quasiparticle levels, and r²SCAN's with and without the coupling. Our own scripts extrapolate the first in plane waves and k-points, interpolate them onto the crystal's denser bands, and add the coupling's effect.", "caveats": ["No parameter was fitted to measurement, but r²SCAN is G₀W₀'s usual start here because it came nearest to measured gaps in tests, which may have included this crystal."]}, "notes": ["G₀W₀ from r²SCAN, by the DFT code, on the structure that r²SCAN+rVV10 relaxed in the DFT code, with the screening's full dependence on frequency and without phonons. Each band edge is then moved as spin–orbit coupling moves it in r²SCAN."], "caution": "Some of these results are doubtful; see the notes after them.", "values": {"band_gap_by_G₀W₀_plus_r²SCAN's_shift_by_spin–orbit_coupling_in_eV": 5.0, "least_direct_gap_by_G₀W₀_plus_r²SCAN's_shift_by_spin–orbit_coupling_in_eV": 5.16, "excess_of_the_least_direct_gap_over_the_band_gap_by_G₀W₀_plus_r²SCAN's_shift_by_spin–orbit_coupling_in_eV": 0.16}, "structure": {"cell": {"a": 7.565, "b": 4.52, "c": 9.05}, "sites": [["Pb", "4c", 0.2382, 0.25, 0.0966], ["Cl", "4c", 0.0208, 0.25, 0.8382], ["Cl", "4c", 0.1422, 0.25, 0.4247]], "relaxed_in": "r²SCAN+rVV10", "starting_structure": "a measured one from the Crystallography Open Database"}, "notes_on_the_results": {"notes": ["Band gap in G₀W₀, with spin–orbit coupling: 5.00 eV, indirect, from the zone-boundary point k = (0, 0.5, 0) to Γ. The least direct gap is 5.16 eV, at Γ. Here k is in the reciprocal axes of the conventional cell. Without the coupling the band gap is 5.64 eV. The steps and the error that follow are of that gap.", "In r²SCAN without rVV10, G₀W₀'s two edge states lie 4.30 eV apart. With bare exact exchange in place of r²SCAN's exchange and correlation they would lie 11.0 eV apart, so screening takes back 5.3 eV. The quasiparticles' weights Z are 0.78 at the top and 0.82 at the bottom.", "Convergence: 18 k-points, with the screening and the empty bands cut off at 100 eV, give an unconverged 5.35 eV. Extrapolating the mesh, from 12 and 18 points, changes that by 0.00 eV. Extrapolating the basis, by runs with harder PAW files and cutoffs of up to 260 eV on a coarser mesh, and by a remainder that is fitted to higher cutoffs in small cells, changes it by +0.30 eV. An edge lies between the mesh's points, where the correction is interpolated. The numerical error is about ±0.07 eV, mostly from the basis."], "on_the_method": {"caveats": ["An edge lies between the mesh's points, where the correction is interpolated. The numerical error is about ±0.07 eV, mostly from the basis."], "uncertainty_of_the_calculation": {"band gap": "0.07 eV"}}}, "run_times": {"this_calculation": ["G₀W₀@r²SCAN quasiparticle energies with their ground state, 4 runs (12 atoms): from 41 s (2 k-points, 759 bands, 100 eV screening cutoff) to 5.5 min (12 k-points, 759 bands, 100 eV screening cutoff) on 4 vCPUs (AMD EPYC), summing to 12 min.", "G₀W₀@r²SCAN quasiparticle energies with their ground state, 2 runs (12 atoms): 2.4 min (18 k-points, 759 bands, 100 eV screening cutoff) and 11 min (2 k-points, 3,018 bands, 260 eV screening cutoff) on 16 vCPUs.", "r²SCAN+rVV10 single point with band energies, 2 runs (12 atoms, 45 k-points): 10 s (bands at 3 k-points) and 11 s (bands at 8 k-points) on 4 vCPUs (AMD EPYC).", "r²SCAN single point, 2 runs (12 atoms): 5 s (45 k-points) and 18 s (120 k-points) on 4 vCPUs (AMD EPYC).", "r²SCAN single point with band energies, 3 runs (12 atoms, 45 k-points): from 5 s (bands at 73 k-points) to 8 s (bands at 69 k-points) on 16 vCPUs, summing to 18 s.", "r²SCAN single point with band energies, 2 runs (12 atoms, 45 k-points): 5 s (bands at 3 k-points) and 10 s (bands at 10 k-points) on 4 vCPUs (AMD EPYC).", "r²SCAN+SOC single point with band energies (12 atoms, 45 k-points, with a search for the band edges over many further k-points): 2.6 min on 16 vCPUs (AMD EPYC).", "Together these used 5.1 vCPU-hours."]}}